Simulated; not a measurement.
{"formula": "Tl3CuNb2Se12", "space_group": "P2_1/c", "property": "the gap and the moments in a hybrid functional", "method": {"name": "a hybrid functional, starting from the crystal as relaxed in r²SCAN+rVV10", "program": "dft", "settings": {"hybrid": "B3LYP"}, "run_in": "B3LYP", "as_run": ["The DFT code calculated the crystal as relaxed in r²SCAN+rVV10, with no atom moved, in B3LYP, which has 20% exact exchange at every range, with parameters fitted to molecules."], "in_general": "Bands and any moments are made self-consistent in the hybrid from the ground state's magnetic order, with atoms held and without spin–orbit coupling. The less a crystal screens, the more exact exchange it needs. In our tests against 125 nonmagnetic solids' measured gaps, HSE06 was mostly nearer where PBE0 gave under 5 eV, which averaged 0.5 too wide. PBE0 was nearer above. Beyond 6.5 eV both fell short. The DFT code gives the levels and the moments, and our own scripts find the band edges among them.", "caveats": ["Spin–orbit coupling, which is left out, may narrow this gap. In our tests on 202 insulators with thallium, pooled over methods from PBE and r²SCAN to hybrids and G₀W₀, it took 0.15 eV off the gap in the median, and up to 1.0."]}, "notes": ["The DFT code calculated the crystal as relaxed in r²SCAN+rVV10, with no atom moved, in B3LYP, which has 20% exact exchange at every range, with parameters fitted to molecules."], "values": {"band_gap_by_B3LYP_in_eV": 2.09}, "structure": {"cell": {"a": 9.583, "b": 13.257, "c": 16.919, "beta": 117.73}, "sites": [["Tl", "4e", 0.1108, 0.0908, 0.2341], ["Tl", "4e", 0.2436, 0.5778, 0.9962], ["Tl", "4e", 0.3287, 0.1175, 0.8513], ["Cu", "4e", 0.1073, 0.188, 0.4279], ["Nb", "4e", 0.216, 0.7251, 0.2212], ["Nb", "4e", 0.4083, 0.2235, 0.5839], ["Se", "4e", 0.0032, 0.6407, 0.6309], ["Se", "4e", 0.0007, 0.1116, 0.0167], ["Se", "4e", 0.0615, 0.7059, 0.7992], ["Se", "4e", 0.0824, 0.564, 0.1585], ["Se", "4e", 0.1276, 0.2285, 0.573], ["Se", "4e", 0.3325, 0.7209, 0.6189], ["Se", "4e", 0.3512, 0.6587, 0.3947], ["Se", "4e", 0.3626, 0.6019, 0.8239], ["Se", "4e", 0.3606, 0.158, 0.4379], ["Se", "4e", 0.394, 0.0834, 0.0632], ["Se", "4e", 0.3895, 0.0662, 0.6698], ["Se", "4e", 0.4964, 0.6784, 0.2456]], "relaxed_in": "r²SCAN+rVV10", "starting_structure": "a measured one from the Crystallography Open Database"}, "notes_on_the_results": {"notes": ["Band gap (B3LYP): 2.09 eV, indirect, from a point near k = (0, 0.33, 0) to Γ. At their nearest, the two edges' k-points lie 0.16 Å⁻¹ apart. The least direct gap is 2.10 eV, at Γ. Spin–orbit coupling, which is left out, may narrow this gap. In our tests on 202 insulators with thallium, pooled over methods from PBE and r²SCAN to hybrids and G₀W₀, it took 0.15 eV off the gap in the median, and up to 1.0. r²SCAN+rVV10's own gap is 1.16 eV, from a point near k = (0, 0.33, 0) to a point near k = (0.5, 0.45, 0), and its least direct gap is 1.18 eV. Here k is in the reciprocal axes of the conventional cell."]}, "run_times": {"this_calculation": ["B3LYP single point with band energies (72 atoms, 2 k-points, bands at 3 k-points): 6.0 min on 32 vCPUs (Intel Xeon)."]}}